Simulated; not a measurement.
{"formula": "TlPa(BO3)2", "space_group": "C2/c", "property": "electric field gradients and quadrupole couplings", "method": {"name": "r²SCAN", "program": "dft", "known_error": "In our tests on 74 crystals, 83 quadrupole couplings of various elements lay typically 10% from the measured ones, and within 25% four times in five, though small ones can be far off."}, "notes": ["The gradients are for atoms at rest. Vzz is the tensor's principal value of largest size. A coupling is the size of eQVzz/h, for the isotope's tabulated quadrupole moment Q (Stone, IAEA, INDC(NDS)-0833, 2021). A site's number counts its element's sites in the structure's order. The gradients are calculated with harder PAW data than usual, which can change the gradients at elements other than Pa by about a tenth.", "Spin–orbit coupling is left out, which can move the gradients at and beside Tl and Pa. In our tests it moved some heavy elements' by next to nothing, and Bi's in Bi₂Se₃ by over half.", "The remaining notes are on the crystal's structure and ground state.", "Few compounds of Pa have been made, so a missing competing phase is likelier than usual.", "Where empty 5f levels set the gap, that in r²SCAN can be far narrower than a hybrid functional's, and we haven't tested it against measurement.", "With spin–orbit coupling a gap in r²SCAN is usually too narrow, so it needn't be nearer the real one than the gap without."], "caution": "Some of these results are doubtful; see the notes after them.", "structure": {"cell": {"a": 8.77, "b": 10.065, "c": 6.974, "beta": 104.6}, "sites": [["Tl", "4e", 0, 0.1041, 0.25], ["Pa", "4e", 0, 0.6747, 0.25], ["B", "8f", 0.2018, 0.3929, 0.2073], ["O", "8f", 0.0902, 0.3227, 0.0695], ["O", "8f", 0.1591, 0.1674, 0.7], ["O", "8f", 0.1744, 0.4772, 0.7479]], "relaxed_in": "r²SCAN", "starting_structure": "a calculated one from the Alexandria database"}, "values": {"sites": {"Tl": {"Vzz_1e21_V_per_m2": 8.79, "asymmetry": 0.31}, "Pa": {"Vzz_1e21_V_per_m2": 6.74, "asymmetry": 0.9, "Vzz_axis": "at 47° to its shortest bond (to O)"}, "B": {"Vzz_1e21_V_per_m2": 3.08, "asymmetry": 0.06, "isotope": "11B", "quadrupole_coupling_size_MHz": 3.02, "highest_NQR_line_MHz": 1.51}, "O1": {"Vzz_1e21_V_per_m2": -5.12, "asymmetry": 0.95, "isotope": "17O", "quadrupole_coupling_size_MHz": 3.17, "highest_NQR_line_MHz": 0.845}, "O2": {"Vzz_1e21_V_per_m2": -4.99, "asymmetry": 0.96, "isotope": "17O", "quadrupole_coupling_size_MHz": 3.09, "highest_NQR_line_MHz": 0.822}, "O3": {"Vzz_1e21_V_per_m2": 5.15, "asymmetry": 0.95, "isotope": "17O", "quadrupole_coupling_size_MHz": 3.19, "highest_NQR_line_MHz": 0.85}}}, "ground_state": {"method": "r²SCAN", "program": "dft", "energy_above_hull_meV_per_atom": 42, "magnetic_order": "none"}, "notes_on_the_results": {"notes": ["Where the asymmetry is near 1, Vzz's sign and axis say little."]}, "run_times": {"this_property": ["r²SCAN single point with electric field gradients (20 atoms, 147 k-points, 800 eV cutoff): 29 s on 16 vCPUs (Intel Xeon)."]}}